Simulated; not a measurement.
{"material": "TiPt₈ on Si(111)", "family": "metallic compounds on silicon and germanium", "design": {"semiconductor": "Si", "face": "(111)", "contact": "TiPt8"}, "name": "TiPt₈ on Si(111)", "semiconductor": "Si", "semiconductor_face": "(111)", "contact": "TiPt8", "contact_structure": "relaxed from COD 1522696", "contact_space_group": "I4/mmm", "spin": "none, so any magnetic order is left out", "terminating_element": null, "segregated_element": null, "method": "Periodic cells of alternating semiconductor and contact, each with two interfaces and its own orientation of the contact, which takes the strain. The learned potential PET-MAD chose each cell's endings and arrangement. Our DFT code then relaxed all but the semiconductor's middle in r²SCAN (PAW, 480 eV). A barrier joins r²SCAN's Fermi level to the bulk's HSE06 band edges through the electrostatic potential in that middle, with spin–orbit coupling in the valence edge. It and the interface energy are means of the cell's two interfaces. The interface energy is against the bulk semiconductor and the strained contact, whose strain energy is the learned potential's, at the chemical potentials given, which are in the middle of any range that is left free, and against the pure element for any added atoms. That with no reservoir has each cell at the potentials that favour it least, of those that the two crystals allow. A relaxation has settled once its forces are under 0.12 eV/Å and the next step promises under 0.03 eV, or once they are under 0.35 eV/Å and two steps have gained under 0.03 eV.", "check_against_measurements": {"summary": "This method failed its comparison with measurements on such contacts. Against published barriers of 12 compound contacts on Si and Ge, half of them sputtered nitrides and most with one reading, it was 0.30 eV off (root mean square). The difference between two contacts was 0.36 eV off, which is worse than the 0.26 eV of predicting none, and had the right sign in only 7 of 18 pairs that differ by 0.2 eV or more. Three of the nitrides, including the worst miss, had an amorphous layer at the interface, which the calculation lacks, but it fails without them too. SiGe and interface energies are unchecked. So these values are this method's, and aren't known to be a real contact's.", "properties": {}}, "notes": ["every interface is clean and at 0 K; the search lets the outer 3 to 4 Å of each crystal mix, which for a reactive metal can take up most or all of the contact, as that may be only 11 Å thick", "the search is short and can miss the lowest arrangement, and the barriers have no image lowering or band bending", "the k-mesh is shifted to leave out the zone's centre, so states at a band's very edge aren't sampled; a negative barrier means that the Fermi level lies in the band, and its size is rough", "VASP supplied the band edges' small steps from the k-mesh to the true extrema, and the spin–orbit shift"], "caution": "Some of these results are doubtful; see the notes after them.", "electron_barrier_eV": 0.45, "hole_barrier_eV": 0.66, "hse06_band_gap_eV": 1.12, "interface_energy_J_per_m2": -0.73, "interface_energy_with_no_reservoir_J_per_m2": -0.68, "values_are": "means over the cells", "cells_without_a_result": 0, "barrier_standard_error_eV": 0.14, "barrier_standard_error_is": "from the 0.14 eV by which such a contact's cells usually scatter", "chemical_potentials_against_the_elements_eV": {"Si": 0.0, "Ti": -2.2, "Pt": -0.28}, "cells": [{"contact_face": "(110)", "contact_strains_percent": [2.2, -2.3], "area_angstrom2": 115.3, "formula": "Pt123Si145Ti15", "electron_barrier_eV": 0.45, "hole_barrier_eV": 0.66, "interface_energy_J_per_m2": -0.73, "depth_of_the_deepest_atom_whose_bonding_differs_from_the_bulks_angstrom": 3.9, "k_mesh": [4, 4, 1], "largest_force_eV_per_angstrom": 0.088, "relaxation_settled": true, "thickest_mixed_layer_angstrom": 3.1, "contact_atoms": 138, "contact_atoms_over_3.6_angstrom_from_the_semiconductors": 90, "structure_from_the_learned_potential": {"lattice_angstrom": [[11.539, 0.0, 0.0], [-5.77, 9.993, 0.0], [5.709, -1.35, 43.296]], "species": ["Ti", "Ti", "Ti", "Pt", "Pt", "Ti", "Pt", "Pt", "Ti", "Pt", "Pt", "Pt", "Pt", "Pt", "Pt", "Pt", "Pt", "Pt", "Pt", "Pt", "Pt", "Pt", "Pt", "Pt", "Pt", "Pt", "Pt", "Pt", "Pt", "Pt", "Si", "Si", "Si", "Si", "Si", "Si", "Si", "Si", "Si", "Pt", "Pt", "Si", "Si", "Si", "Si", "Si", "Si", "Si", "Si", "Si", "Si", "Si", "Si", "Si", "Si", "Si", "Si", "Si", "Si", "Si", "Si", "Si", "Si", "Si", "Si", "Si", "Si", "Si", "Si", "Si", "Si", "Si", "Si", "Si", "Si", "Si", "Si", "Si", "Si", "Si", "Si", "Si", "Si", "Si", "Si", "Si", "Si", "Si", "Si", "Si", "Si", "Si", "Si", "Si", "Si", "Si", "Si", "Si", "Si", "Si", "Si", "Si", "Si", "Si", "Si", "Si", "Si", "Si", "Si", "Si", "Si", "Si", "Si", "Si", "Si", "Si", "Si", "Si", "Si", "Si", "Si", "Si", "Si", "Si", "Si", "Si", "Si", "Si", "Si", "Si", "Si", "Si", "Si", "Si", "Si", "Si", "Si", "Si", "Si", "Si", "Si", "Si", "Si", "Si", "Si", "Si", "Si", "Si", "Si", "Si", "Si", "Si", "Si", "Si", "Si", "Si", "Si", "Si", "Si", "Si", "Si", "Si", "Si", "Si", "Si", "Si", "Si", "Pt", "Pt", "Si", "Si", "Si", "Si", "Si", "Si", "Si", "Si", "Si", "Pt", "Pt", "Pt", "Pt", "Pt", "Pt", "Pt", "Pt", "Pt", "Pt", "Pt", "Pt", "Pt", "Pt", "Si", "Pt", "Pt", "Pt", "Pt", "Pt", "Pt", "Pt", "Pt", "Ti", "Ti", "Ti", "Pt", "Pt", "Ti", "Ti", "Pt", "Pt", "Pt", "Pt", "Pt", "Pt", "Pt", "Pt", "Pt", "Pt", "Pt", "Pt", "Pt", "Pt", "Pt", "Pt", "Pt", "Pt", "Pt", "Pt", "Pt", "Pt", "Pt", "Pt", "Pt", "Pt", "Pt", "Pt", "Pt", "Pt", "Ti", "Ti", "Ti", "Ti", "Ti", "Pt", "Pt", "Pt", "Pt", "Pt", "Pt", "Pt", "Pt", "Pt", "Pt", "Pt", "Pt", "Pt", "Pt", "Pt", "Pt", "Pt", "Pt", "Pt", "Pt", "Pt", "Pt", "Pt", "Pt", "Pt", "Pt", "Pt", "Pt", "Pt", "Pt", "Pt", "Pt", "Pt", "Pt", "Pt", "Pt", "Pt", "Pt", "Pt", "Pt"], "cartesian_positions_angstrom": [[2.331, 6.529, -14.302], [8.063, 0.556, -14.176], [2.299, 2.486, -14.171], [6.247, 6.529, -14.188], [-1.546, 6.54, -14.169], [8.093, 4.545, -14.164], [4.157, 4.462, -14.131], [4.151, 8.571, -14.13], [-3.452, 8.505, -14.115], [0.478, 4.491, -14.109], [0.479, 8.557, -14.103], [6.222, 2.509, -14.053], [0.442, 0.517, -14.047], [9.907, 2.515, -14.035], [4.136, 0.529, -14.018], [4.203, 6.56, -12.34], [-3.414, 6.534, -12.169], [6.127, 4.575, -12.138], [-1.439, 4.584, -12.127], [2.293, 4.527, -12.092], [0.486, 6.533, -12.12], [2.286, 8.538, -12.04], [-1.478, 8.432, -12.005], [6.095, 8.412, -12.005], [2.25, 0.425, -11.927], [8.025, 2.52, -11.869], [6.067, 0.553, -11.867], [9.94, 0.525, -11.865], [0.352, 2.442, -11.841], [4.114, 2.468, -11.742], [2.47, 6.572, -10.737], [-1.292, 6.513, -10.573], [-1.598, 2.843, -10.575], [6.363, 6.472, -10.566], [6.092, 2.858, -10.557], [0.332, 0.236, -10.569], [4.112, 0.237, -10.548], [7.979, 0.307, -10.553], [2.171, 2.9, -10.477], [4.353, 5.175, -9.95], [8.466, 4.991, -9.825], [-0.205, 6.652, -8.379], [7.572, 6.668, -8.294], [5.773, 3.264, -8.264], [-1.864, 3.314, -8.278], [3.73, 6.666, -8.241], [0.043, 0.025, -8.24], [7.733, 0.031, -8.236], [-1.887, 10.005, -8.224], [1.909, 3.258, -8.185], [1.774, 7.762, -7.548], [3.821, 4.4, -7.507], [7.641, 4.416, -7.492], [5.662, 7.787, -7.476], [0.001, 4.466, -7.479], [-2.036, 7.781, -7.459], [9.645, 1.105, -7.434], [5.793, 1.078, -7.419], [1.952, 1.072, -7.407], [7.693, 4.442, -5.104], [5.77, 7.773, -5.104], [9.616, 1.11, -5.104], [0.0, 4.442, -5.104], [-1.923, 7.773, -5.104], [1.923, 1.11, -5.104], [3.846, 4.442, -5.104], [1.923, 7.773, -5.104], [5.77, 1.11, -5.104], [-1.923, 5.552, -4.318], [-3.846, 8.883, -4.318], [0.0, 2.221, -4.318], [1.923, 5.552, -4.318], [0.0, 8.883, -4.318], [3.846, 2.221, -4.318], [5.77, 5.552, -4.318], [3.846, 8.883, -4.318], [7.693, 2.221, -4.318], [-1.923, 5.552, -1.963], [-3.846, 8.883, -1.963], [0.0, 2.221, -1.963], [1.923, 5.552, -1.963], [0.0, 8.883, -1.963], [3.846, 2.221, -1.963], [5.77, 5.552, -1.963], [3.846, 8.883, -1.963], [7.693, 2.221, -1.963], [0.0, 6.662, -1.178], [-1.923, 9.993, -1.178], [1.923, 3.331, -1.178], [3.846, 6.662, -1.178], [1.923, 9.993, -1.178], [5.77, 3.331, -1.178], [-3.846, 6.662, -1.178], [0.0, 0.0, -1.178], [-1.923, 3.331, -1.178], [0.0, 6.662, 1.178], [-1.923, 9.993, 1.178], [1.923, 3.331, 1.178], [3.846, 6.662, 1.178], [1.923, 9.993, 1.178], [5.77, 3.331, 1.178], [-3.846, 6.662, 1.178], [5.77, 9.993, 1.178], [-1.923, 3.331, 1.178], [1.923, 7.773, 1.963], [5.77, 1.11, 1.963], [3.846, 4.442, 1.963], [5.77, 7.773, 1.963], [9.616, 1.11, 1.963], [7.693, 4.442, 1.963], [-1.923, 7.773, 1.963], [1.923, 1.11, 1.963], [0.0, 4.442, 1.963], [1.923, 7.773, 4.318], [5.77, 1.11, 4.318], [3.846, 4.442, 4.318], [5.77, 7.773, 4.318], [9.616, 1.11, 4.318], [7.693, 4.442, 4.318], [-1.923, 7.773, 4.318], [1.923, 1.11, 4.318], [0.0, 4.442, 4.318], [3.846, 8.883, 5.104], [7.693, 2.221, 5.104], [5.77, 5.552, 5.104], [-3.846, 8.883, 5.104], [0.0, 2.221, 5.104], [-1.923, 5.552, 5.104], [0.0, 8.883, 5.104], [3.846, 2.221, 5.104], [1.923, 5.552, 5.104], [3.816, 8.87, 7.431], [5.783, 5.55, 7.438], [-1.905, 5.54, 7.449], [1.93, 5.521, 7.464], [7.701, 2.233, 7.463], [-0.073, 8.897, 7.466], [-3.88, 8.9, 7.472], [0.004, 2.216, 7.478], [3.848, 2.217, 7.496], [1.882, 9.98, 8.158], [-3.826, 6.666, 8.187], [3.857, 6.651, 8.196], [0.014, 6.667, 8.206], [5.711, 9.982, 8.253], [5.781, 3.349, 8.251], [-1.904, 3.333, 8.283], [1.93, 3.306, 8.323], [3.771, 0.014, 8.369], [1.863, 9.972, 10.47], [-3.774, 6.688, 10.512], [3.904, 6.641, 10.528], [0.089, 6.66, 10.539], [5.586, 9.941, 10.609], [5.829, 3.375, 10.618], [-1.869, 3.346, 10.66], [1.958, 3.318, 10.718], [-1.87, 9.988, 10.797], [2.007, 7.768, 11.314], [5.841, 1.163, 11.371], [7.767, 4.516, 11.359], [9.449, 1.093, 11.367], [5.834, 7.709, 11.368], [-1.843, 7.691, 11.412], [3.909, 4.481, 11.428], [0.076, 4.51, 11.438], [1.436, 1.199, 11.674], [-3.034, 9.619, 12.862], [6.283, 1.922, 13.547], [8.542, 1.148, 13.539], [2.184, 7.718, 13.661], [7.951, 4.752, 13.681], [6.044, 7.438, 13.702], [4.065, 4.92, 13.741], [-1.659, 7.406, 13.747], [0.309, 4.921, 13.754], [0.459, 1.263, 13.863], [4.121, 1.173, 13.897], [4.052, 7.168, 14.953], [6.069, 5.228, 14.976], [0.341, 7.16, 14.978], [-1.668, 5.224, 14.99], [-3.573, 7.214, 15.076], [2.21, 5.138, 15.129], [2.097, 9.476, 15.174], [6.054, 9.232, 15.182], [8.035, 3.074, 15.249], [4.24, 3.144, 15.254], [-1.495, 9.238, 15.3], [10.001, 1.206, 15.308], [0.282, 3.173, 15.293], [2.252, 1.22, 15.391], [6.003, 1.09, 15.802], [4.071, 9.114, 17.217], [-1.689, 7.163, 17.219], [4.109, 5.176, 17.212], [6.149, 7.16, 17.203], [6.2, 3.088, 17.272], [0.379, 5.222, 17.24], [-1.69, 3.232, 17.28], [0.427, 9.153, 17.309], [2.241, 3.193, 17.319], [8.008, 5.198, 17.304], [-3.543, 9.162, 17.335], [4.129, 1.174, 17.373], [0.366, 1.173, 17.357], [2.252, 7.144, 17.322], [8.133, 1.175, 17.534], [2.234, 1.173, 19.264], [-3.538, 7.162, 19.183], [2.278, 9.142, 19.239], [8.028, 3.196, 19.246], [2.251, 5.18, 19.188], [6.115, 9.142, 19.23], [6.124, 5.168, 19.189], [0.354, 7.162, 19.228], [6.142, 1.164, 19.318], [0.352, 3.205, 19.241], [-1.634, 9.142, 19.248], [-1.634, 5.194, 19.22], [4.152, 7.151, 19.198], [9.949, 1.174, 19.303], [4.146, 3.189, 19.237], [0.356, 9.162, 21.296], [0.353, 5.175, 21.277], [6.118, 7.168, 21.272], [0.357, 1.177, 21.322], [6.124, 3.18, 21.29], [4.158, 9.158, 21.305], [4.155, 5.175, 21.262], [-1.623, 7.168, 21.273], [4.139, 1.174, 21.3], [-1.615, 3.185, 21.305], [-3.526, 9.16, 21.301], [8.017, 5.183, 21.297], [2.256, 7.16, 21.299], [8.031, 1.172, 21.328], [2.252, 3.182, 21.299], [-3.519, 7.173, 23.228], [8.021, 3.173, 23.236], [2.255, 5.172, 23.225], [2.252, 9.166, 23.241], [2.255, 1.174, 23.242], [-1.651, 9.169, 23.238], [-1.645, 5.177, 23.23], [4.121, 7.171, 23.232], [9.894, 1.174, 23.255], [4.12, 3.177, 23.233], [6.152, 9.168, 23.247], [6.148, 5.173, 23.224], [0.383, 7.173, 23.232], [6.146, 1.174, 23.247], [0.388, 3.177, 23.242], [-3.518, 9.18, 25.17], [8.022, 5.173, 25.152], [2.254, 7.18, 25.169], [8.018, 1.166, 25.176], [2.258, 3.166, 25.171], [6.119, 7.178, 25.177], [6.123, 3.171, 25.18], [0.369, 5.174, 25.174], [0.351, 9.173, 25.201], [0.354, 1.174, 25.203], [-1.617, 7.178, 25.176], [-1.617, 3.171, 25.182], [4.147, 5.175, 25.17], [4.147, 9.173, 25.206], [4.151, 1.175, 25.202], [0.365, 7.19, 27.23], [0.363, 3.155, 27.228], [6.126, 5.18, 27.192], [6.116, 9.182, 27.26], [6.118, 1.159, 27.261], [4.149, 7.2, 27.244], [4.162, 3.153, 27.24], [-1.604, 5.176, 27.196], [-1.628, 9.184, 27.257], [9.911, 1.154, 27.257], [-3.523, 7.188, 27.217], [8.02, 3.16, 27.228], [2.279, 5.172, 27.214], [2.245, 9.167, 27.285], [2.25, 1.177, 27.276]]}, "structure_relaxed_in_r2scan": {"lattice_angstrom": [[11.539, 0.0, 0.0], [-5.77, 9.993, 0.0], [5.744, -1.373, 43.308]], "species": ["Ti", "Ti", "Ti", "Pt", "Pt", "Ti", "Pt", "Pt", "Ti", "Pt", "Pt", "Pt", "Pt", "Pt", "Pt", "Pt", "Pt", "Pt", "Pt", "Pt", "Pt", "Pt", "Pt", "Pt", "Pt", "Pt", "Pt", "Pt", "Pt", "Pt", "Si", "Si", "Si", "Si", "Si", "Si", "Si", "Si", "Si", "Pt", "Pt", "Si", "Si", "Si", "Si", "Si", "Si", "Si", "Si", "Si", "Si", "Si", "Si", "Si", "Si", "Si", "Si", "Si", "Si", "Si", "Si", "Si", "Si", "Si", "Si", "Si", "Si", "Si", "Si", "Si", "Si", "Si", "Si", "Si", "Si", "Si", "Si", "Si", "Si", "Si", "Si", "Si", "Si", "Si", "Si", "Si", "Si", "Si", "Si", "Si", "Si", "Si", "Si", "Si", "Si", "Si", "Si", "Si", "Si", "Si", "Si", "Si", "Si", "Si", "Si", "Si", "Si", "Si", "Si", "Si", "Si", "Si", "Si", "Si", "Si", "Si", "Si", "Si", "Si", "Si", "Si", "Si", "Si", "Si", "Si", "Si", "Si", "Si", "Si", "Si", "Si", "Si", "Si", "Si", "Si", "Si", "Si", "Si", "Si", "Si", "Si", "Si", "Si", "Si", "Si", "Si", "Si", "Si", "Si", "Si", "Si", "Si", "Si", "Si", "Si", "Si", "Si", "Si", "Si", "Si", "Si", "Si", "Si", "Si", "Si", "Si", "Si", "Pt", "Pt", "Si", "Si", "Si", "Si", "Si", "Si", "Si", "Si", "Si", "Pt", "Pt", "Pt", "Pt", "Pt", "Pt", "Pt", "Pt", "Pt", "Pt", "Pt", "Pt", "Pt", "Pt", "Si", "Pt", "Pt", "Pt", "Pt", "Pt", "Pt", "Pt", "Pt", "Ti", "Ti", "Ti", "Pt", "Pt", "Ti", "Ti", "Pt", "Pt", "Pt", "Pt", "Pt", "Pt", "Pt", "Pt", "Pt", "Pt", "Pt", "Pt", "Pt", "Pt", "Pt", "Pt", "Pt", "Pt", "Pt", "Pt", "Pt", "Pt", "Pt", "Pt", "Pt", "Pt", "Pt", "Pt", "Pt", "Pt", "Ti", "Ti", "Ti", "Ti", "Ti", "Pt", "Pt", "Pt", "Pt", "Pt", "Pt", "Pt", "Pt", "Pt", "Pt", "Pt", "Pt", "Pt", "Pt", "Pt", "Pt", "Pt", "Pt", "Pt", "Pt", "Pt", "Pt", "Pt", "Pt", "Pt", "Pt", "Pt", "Pt", "Pt", "Pt", "Pt", "Pt", "Pt", "Pt", "Pt", "Pt", "Pt", "Pt", "Pt", "Pt"], "cartesian_positions_angstrom": [[2.283, 6.546, -14.373], [8.023, 0.583, -14.219], [2.258, 2.489, -14.214], [6.19, 6.542, -14.231], [-1.594, 6.553, -14.2], [8.033, 4.556, -14.192], [4.119, 4.447, -14.151], [4.109, 8.626, -14.164], [-3.497, 8.528, -14.157], [0.425, 4.498, -14.14], [0.426, 8.576, -14.142], [6.186, 2.514, -14.068], [0.391, 0.548, -14.064], [9.862, 2.519, -14.044], [4.114, 0.55, -14.032], [4.129, 6.588, -12.444], [-3.493, 6.565, -12.271], [6.052, 4.586, -12.144], [-1.505, 4.587, -12.151], [2.243, 4.519, -12.152], [0.412, 6.534, -12.224], [2.222, 8.573, -12.1], [-1.524, 8.434, -12.049], [6.029, 8.419, -12.057], [2.217, 0.39, -12.0], [7.988, 2.575, -11.896], [6.03, 0.592, -11.852], [9.893, 0.557, -11.852], [0.347, 2.435, -11.799], [4.038, 2.477, -11.724], [2.36, 6.586, -10.852], [-1.303, 6.534, -10.593], [-1.632, 2.847, -10.573], [6.3, 6.504, -10.606], [6.04, 2.843, -10.561], [0.315, 0.223, -10.581], [4.054, 0.233, -10.557], [7.944, 0.3, -10.55], [2.141, 2.997, -10.441], [4.218, 5.353, -10.014], [8.379, 5.143, -9.919], [-0.176, 6.644, -8.387], [7.616, 6.666, -8.249], [5.829, 3.226, -8.25], [-1.872, 3.283, -8.28], [3.796, 6.662, -8.156], [0.073, 0.013, -8.246], [7.757, 0.001, -8.23], [-1.875, 9.999, -8.226], [1.94, 3.289, -8.15], [1.812, 7.738, -7.547], [3.891, 4.398, -7.497], [7.699, 4.414, -7.495], [5.722, 7.786, -7.463], [-0.007, 4.456, -7.486], [-1.999, 7.78, -7.448], [9.67, 1.086, -7.434], [5.82, 1.056, -7.419], [1.968, 1.082, -7.412], [7.693, 4.442, -5.104], [5.77, 7.773, -5.104], [9.616, 1.11, -5.104], [0.0, 4.442, -5.104], [-1.923, 7.773, -5.104], [1.923, 1.11, -5.104], [3.846, 4.442, -5.104], [1.923, 7.773, -5.104], [5.77, 1.11, -5.104], [-1.923, 5.552, -4.318], [-3.846, 8.883, -4.318], [0.0, 2.221, -4.318], [1.923, 5.552, -4.318], [0.0, 8.883, -4.318], [3.846, 2.221, -4.318], [5.77, 5.552, -4.318], [3.846, 8.883, -4.318], [7.693, 2.221, -4.318], [-1.923, 5.552, -1.963], [-3.846, 8.883, -1.963], [0.0, 2.221, -1.963], [1.923, 5.552, -1.963], [0.0, 8.883, -1.963], [3.846, 2.221, -1.963], [5.77, 5.552, -1.963], [3.846, 8.883, -1.963], [7.693, 2.221, -1.963], [0.0, 6.662, -1.178], [-1.923, 9.993, -1.178], [1.923, 3.331, -1.178], [3.846, 6.662, -1.178], [1.923, 9.993, -1.178], [5.77, 3.331, -1.178], [-3.846, 6.662, -1.178], [0.0, 0.0, -1.178], [-1.923, 3.331, -1.178], [0.0, 6.662, 1.178], [-1.923, 9.993, 1.178], [1.923, 3.331, 1.178], [3.846, 6.662, 1.178], [1.923, 9.993, 1.178], [5.77, 3.331, 1.178], [-3.846, 6.662, 1.178], [5.77, 9.993, 1.178], [-1.923, 3.331, 1.178], [1.923, 7.773, 1.963], [5.77, 1.11, 1.963], [3.846, 4.442, 1.963], [5.77, 7.773, 1.963], [9.616, 1.11, 1.963], [7.693, 4.442, 1.963], [-1.923, 7.773, 1.963], [1.923, 1.11, 1.963], [0.0, 4.442, 1.963], [1.923, 7.773, 4.318], [5.77, 1.11, 4.318], [3.846, 4.442, 4.318], [5.77, 7.773, 4.318], [9.616, 1.11, 4.318], [7.693, 4.442, 4.318], [-1.923, 7.773, 4.318], [1.923, 1.11, 4.318], [0.0, 4.442, 4.318], [3.846, 8.883, 5.104], [7.693, 2.221, 5.104], [5.77, 5.552, 5.104], [-3.846, 8.883, 5.104], [0.0, 2.221, 5.104], [-1.923, 5.552, 5.104], [0.0, 8.883, 5.104], [3.846, 2.221, 5.104], [1.923, 5.552, 5.104], [3.832, 8.88, 7.435], [5.792, 5.562, 7.432], [-1.893, 5.544, 7.453], [1.941, 5.526, 7.471], [7.71, 2.246, 7.466], [-0.046, 8.896, 7.462], [-3.869, 8.903, 7.467], [0.016, 2.217, 7.482], [3.857, 2.23, 7.484], [1.898, 9.995, 8.162], [-3.817, 6.673, 8.182], [3.87, 6.66, 8.201], [0.026, 6.671, 8.22], [5.729, 9.985, 8.265], [5.785, 3.366, 8.246], [-1.891, 3.337, 8.288], [1.941, 3.308, 8.326], [3.796, 0.021, 8.32], [1.914, 9.995, 10.475], [-3.759, 6.698, 10.508], [3.93, 6.644, 10.536], [0.123, 6.639, 10.561], [5.634, 9.949, 10.63], [5.834, 3.4, 10.606], [-1.85, 3.348, 10.666], [1.973, 3.295, 10.726], [-1.723, 9.95, 10.696], [2.035, 7.789, 11.301], [5.9, 1.197, 11.372], [7.776, 4.523, 11.349], [9.492, 1.101, 11.395], [5.857, 7.719, 11.392], [-1.809, 7.682, 11.37], [3.905, 4.483, 11.439], [0.103, 4.487, 11.447], [1.447, 1.211, 11.748], [-2.839, 9.677, 12.733], [6.285, 1.983, 13.554], [8.507, 1.142, 13.558], [2.198, 7.759, 13.632], [7.931, 4.743, 13.669], [6.017, 7.461, 13.738], [4.034, 4.942, 13.755], [-1.682, 7.395, 13.737], [0.316, 4.895, 13.769], [0.407, 1.256, 13.914], [4.138, 1.21, 13.944], [4.016, 7.149, 14.97], [6.071, 5.243, 14.974], [0.356, 7.146, 14.928], [-1.684, 5.239, 14.972], [-3.582, 7.24, 15.134], [2.196, 5.093, 15.212], [2.062, 9.469, 15.181], [6.036, 9.232, 15.268], [8.035, 3.108, 15.284], [4.225, 3.16, 15.284], [-1.532, 9.231, 15.295], [9.955, 1.2, 15.356], [0.263, 3.157, 15.348], [2.24, 1.198, 15.407], [6.007, 1.07, 15.827], [4.038, 9.089, 17.234], [-1.693, 7.151, 17.212], [4.109, 5.188, 17.225], [6.131, 7.149, 17.216], [6.181, 3.066, 17.277], [0.348, 5.215, 17.252], [-1.703, 3.228, 17.305], [0.406, 9.137, 17.325], [2.229, 3.188, 17.348], [7.999, 5.196, 17.335], [-3.553, 9.145, 17.344], [4.123, 1.162, 17.374], [0.35, 1.16, 17.365], [2.231, 7.126, 17.353], [8.12, 1.158, 17.554], [2.227, 1.167, 19.264], [-3.545, 7.152, 19.186], [2.26, 9.129, 19.252], [8.01, 3.192, 19.248], [2.237, 5.174, 19.194], [6.107, 9.13, 19.237], [6.108, 5.158, 19.188], [0.336, 7.155, 19.237], [6.13, 1.156, 19.315], [0.338, 3.19, 19.248], [-1.646, 9.135, 19.26], [-1.639, 5.192, 19.231], [4.144, 7.146, 19.215], [9.934, 1.16, 19.294], [4.138, 3.186, 19.245], [0.347, 9.16, 21.296], [0.347, 5.168, 21.284], [6.108, 7.16, 21.277], [0.346, 1.174, 21.323], [6.11, 3.175, 21.293], [4.15, 9.154, 21.305], [4.147, 5.168, 21.268], [-1.635, 7.154, 21.276], [4.129, 1.166, 21.303], [-1.626, 3.18, 21.303], [-3.537, 9.154, 21.295], [8.003, 5.179, 21.302], [2.248, 7.148, 21.303], [8.023, 1.17, 21.332], [2.247, 3.177, 21.294], [-3.528, 7.166, 23.228], [8.013, 3.17, 23.238], [2.247, 5.166, 23.227], [2.243, 9.164, 23.236], [2.246, 1.168, 23.239], [-1.66, 9.155, 23.227], [-1.648, 5.166, 23.228], [4.112, 7.173, 23.23], [9.885, 1.175, 23.25], [4.109, 3.164, 23.232], [6.145, 9.163, 23.236], [6.135, 5.167, 23.226], [0.375, 7.174, 23.226], [6.135, 1.172, 23.24], [0.384, 3.17, 23.237], [-3.527, 9.176, 25.159], [8.014, 5.168, 25.142], [2.248, 7.181, 25.165], [8.009, 1.16, 25.167], [2.247, 3.155, 25.173], [6.107, 7.175, 25.162], [6.108, 3.163, 25.171], [0.36, 5.17, 25.16], [0.345, 9.167, 25.183], [0.345, 1.166, 25.19], [-1.622, 7.175, 25.164], [-1.625, 3.162, 25.178], [4.136, 5.168, 25.15], [4.14, 9.17, 25.19], [4.144, 1.16, 25.188], [0.355, 7.188, 27.209], [0.351, 3.143, 27.213], [6.108, 5.167, 27.172], [6.106, 9.178, 27.244], [6.108, 1.145, 27.246], [4.144, 7.197, 27.222], [4.151, 3.144, 27.227], [-1.614, 5.175, 27.187], [-1.629, 9.192, 27.234], [9.91, 1.138, 27.244], [-3.536, 7.188, 27.203], [8.01, 3.147, 27.221], [2.272, 5.165, 27.194], [2.24, 9.162, 27.282], [2.241, 1.171, 27.267]]}}], "notes_on_the_results": {"notes": ["in its cell the two crystals have mixed, so the interface isn't abrupt: the barrier there is that of the mixed layer found, and not of the contact's own crystal and face, and the interface energy includes the heat of that reaction, as far as this thin cell and short search let it go", "the search could add or remove atoms at the chemical potentials given, as if from a reservoir, and the interface energy includes what that gained; had the two crystals been their only source, with pure elements left over, the same cells would give −0.68 J/m², or less if those elements reacted in turn"]}, "run_times": ["structure search with the learned potential PET-MAD (283 atoms): 2,642 s on 16 vCPUs (AMD EPYC).", "r²SCAN relaxation in our DFT code (283 atoms): 499 s on 60 vCPUs (AMD EPYC).", "r²SCAN single point in our DFT code (283 atoms): 1,762 s on 60 vCPUs (AMD EPYC)."]}